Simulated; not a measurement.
{"formula": "FrLiTe", "space_group": "P4/nmm", "property": "electric field gradients and quadrupole couplings", "method": {"name": "r²SCAN+rVV10", "program": "dft", "known_error": "In our tests on 74 crystals, 83 quadrupole couplings of various elements lay typically 10% from the measured ones, and within 25% four times in five, though small ones can be far off."}, "notes": ["The gradients are for atoms at rest. Vzz is the tensor's principal value of largest size. A coupling is the size of eQVzz/h, for the isotope's tabulated quadrupole moment Q (Stone, IAEA, INDC(NDS)-0833, 2021).", "Spin–orbit coupling is left out, which can move the gradients at and beside Te. In our tests it moved some heavy elements' by next to nothing, and Bi's in Bi₂Se₃ by over half.", "We haven't compared a gradient at Fr with measurement, so the known error doesn't cover it.", "The remaining notes are on the crystal's structure and ground state.", "Nearly all the compounds of Fr from which the hull is built are copies of like elements' compounds, so a missing competing phase is likelier than usual.", "The gap in r²SCAN+rVV10 is typically 20 to 30% too narrow, by our tests.", "With spin–orbit coupling a gap in r²SCAN+rVV10 is usually too narrow, so it needn't be nearer the real one than the gap without."], "structure": {"origin_choice": 2, "cell": {"a": 5.036, "c": 8.423}, "sites": [["Fr", "2c", 0.25, 0.25, 0.3466], ["Li", "2a", 0.75, 0.25, 0], ["Te", "2c", 0.25, 0.25, 0.8303]], "relaxed_in": "r²SCAN+rVV10", "starting_structure": "a guess, made by putting other elements into another crystal's structure, with its cell estimated from like compounds, by learned potentials and a fit to DFT's volumes"}, "values": {"sites": {"Fr": {"Vzz_1e21_V_per_m2": 0.115, "asymmetry": 0.0}, "Li": {"Vzz_1e21_V_per_m2": 0.069, "asymmetry": 0.0, "Vzz_axis": "along c", "isotope": "7Li", "quadrupole_coupling_size_MHz": 0.067, "highest_NQR_line_MHz": 0.034}, "Te": {"Vzz_1e21_V_per_m2": 0.145, "asymmetry": 0.0}}}, "ground_state": {"method": "r²SCAN+rVV10", "program": "dft", "energy_above_hull_meV_per_atom": 0, "magnetic_order": "none"}, "run_times": {"this_property": ["r²SCAN+rVV10 single point with electric field gradients (6 atoms, 192 k-points): 21 s on 4 vCPUs (AMD EPYC)."]}}